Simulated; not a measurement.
{"formula": "CaCd2Sb2", "space_group": "P-3m1", "property": "Seebeck coefficient against doping and temperature", "of": {"carriers": "holes"}, "method": {"name": "Boltzmann equation at a constant relaxation time, on HSE06's bands with spin–orbit coupling, as our own script fitted them to its levels and r²SCAN's", "program": "The DFT code and BoltzTraP2 26.3.1", "known_error": "In our tests on 16 doped crystals with gaps under 1 eV in r²SCAN, it missed 66 measured coefficients by 20 μV/K in the median, and nine in ten by under 70."}, "notes": ["BoltzTraP2 interpolated the bands from 295 k-points that symmetry leaves distinct, and misses further points near the edges by about 2 meV.", "Each mass is that of one parabolic band with as many holes and the same conductivity or Seebeck coefficient. Those are of the holes alone, and count the undoped crystal's own among them.", "The values without an axis are for grains of all orientations side by side.", "While one sign of carrier conducts, the coefficient depends on how the relaxation time changes with energy, and not on its length. The second set of values has scattering in proportion to the density of states, which in doped crystals missed measurements by more, nearly always falling short, and sometimes had the wrong sign.", "Doping only moves the Fermi level in the static crystal's bands, which is crude at 10²¹ per cm³. Phonon drag and polarons are left out, and whether the crystal can be so doped or so heated isn't calculated.", "The remaining notes are on the crystal's structure and ground state.", "Without spin–orbit coupling, a narrow gap in r²SCAN+rVV10 of a compound of Sb, Te, Hg or Tl can be too wide as well as too narrow.", "With spin–orbit coupling a gap in r²SCAN+rVV10 is usually too narrow, so it needn't be nearer the real one than the gap without."], "caution": "Some of these results are doubtful; see the notes after them.", "values": {"net_doping_per_cm3": [1e+18, 1e+19, 1e+20, 1e+21], "seebeck_coefficient_microvolt_per_K": {"300 K": [311, 170, 81, null], "600 K": [459, 292, 136, null], "900 K": [24, 328, 176, null]}, "seebeck_coefficient_with_scattering_by_density_of_states_microvolt_per_K": {"300 K": [201, 50, 57, null], "600 K": [336, 166, 86, null], "900 K": [179, 236, 114, null]}, "seebeck_coefficient_by_axis_microvolt_per_K": {"a": {"300 K": [291, 146, 82, null], "600 K": [434, 276, 136, null], "900 K": [-86, 309, 177, null]}, "c": {"300 K": [395, 234, 80, null], "600 K": [512, 322, 135, null], "900 K": [365, 360, 175, null]}}, "conductivity_over_relaxation_time_1e18_per_ohm_m_s": {"300 K": [0.11, 0.85, 7.3, null], "600 K": [0.082, 0.77, 7.3, null], "900 K": [0.24, 0.77, 7.1, null]}, "conductivity_over_relaxation_time_by_axis_1e18_per_ohm_m_s": {"a": {"300 K": [0.13, 0.92, 6.4, null], "600 K": [0.083, 0.76, 6.6, null], "900 K": [0.28, 0.73, 6.5, null]}, "c": {"300 K": [0.064, 0.69, 9.0, null], "600 K": [0.079, 0.8, 8.7, null], "900 K": [0.18, 0.84, 8.3, null]}}, "undoped_seebeck_coefficient_microvolt_per_K": {"300 K": -246, "600 K": -203, "900 K": -152}, "undoped_seebeck_coefficient_with_scattering_by_density_of_states_microvolt_per_K": {"300 K": 275, "600 K": 114, "900 K": 74}, "undoped_seebeck_coefficient_by_axis_microvolt_per_K": {"a": {"300 K": -325, "600 K": -312, "900 K": -250}, "c": {"300 K": 364, "600 K": 341, "900 K": 273}}, "undoped_conductivity_over_relaxation_time_1e18_per_ohm_m_s": {"300 K": 2.2e-05, "600 K": 0.019, "900 K": 0.25}, "undoped_conductivity_over_relaxation_time_by_axis_1e18_per_ohm_m_s": {"a": {"300 K": 2.9e-05, "600 K": 0.023, "900 K": 0.3}, "c": {"300 K": 7.5e-06, "600 K": 0.0094, "900 K": 0.14}}, "undoped_carriers_of_each_sign_per_cm3": {"300 K": 79000000000000.0, "600 K": 8.8e+16, "900 K": 1.3e+18}, "fermi_level_below_the_valence_band_top_eV": {"300 K": [-0.02, 0.05, 0.18, null], "600 K": [-0.13, 0.0, 0.17, null], "900 K": [-0.21, -0.08, 0.14, null]}, "conductivity_mass_in_electron_masses": {"300 K": [0.26, 0.33, 0.39, null], "600 K": [0.35, 0.37, 0.39, null], "900 K": [0.38, 0.38, 0.4, null]}, "seebeck_mass_in_electron_masses": {"300 K": [0.24, 0.34, 0.61, null], "600 K": [0.44, 0.48, 0.57, null], "900 K": [0.52, 0.53, 0.56, null]}, "highest_power_factor_over_relaxation_time_1e10_W_per_m_K2_s": {"300 K": 5.0, "600 K": 13, "900 K": 23}, "doping_at_that_power_factor_per_cm3": {"300 K": 7e+19, "600 K": 1e+20, "900 K": 2e+20}, "seebeck_coefficient_at_that_power_factor_microvolt_per_K": {"300 K": 97, "600 K": 133, "900 K": 141}, "with_a_coefficient_of_at_least_100_microvolt_per_K": {"highest_power_factor_over_relaxation_time_1e10_W_per_m_K2_s": {"300 K": 5.0}, "doping_at_that_power_factor_per_cm3": {"300 K": 7e+19}, "seebeck_coefficient_at_that_power_factor_microvolt_per_K": {"300 K": 101}}, "gap_of_these_bands_eV": 0.56}, "structure": {"cell": {"a": 4.656, "c": 7.568}, "sites": [["Ca", "1a", 0, 0, 0], ["Cd", "2d", "1/3", "2/3", 0.3706], ["Sb", "2d", "1/3", "2/3", 0.7633]], "relaxed_in": "r²SCAN+rVV10", "starting_structure": "a measured one from the Crystallography Open Database"}, "ground_state": {"method": "r²SCAN+rVV10", "program": "dft", "energy_above_hull_meV_per_atom": 0, "magnetic_order": "none"}, "notes_on_the_results": {"notes": ["The bands are r²SCAN's, corrected by a fit to HSE06's own levels at 47 k-points. Near the edges the fit misses a point that is left out of it by about 6 meV, on average.", "The bands have a gap of 0.56 eV, against a gap of 0.36 eV in r²SCAN with spin–orbit coupling. HSE06 was made self-consistent on a thin k-mesh, which can widen a narrow gap by about 0.05 eV.", "Within 0.3 eV of their top, the valence bands have maxima at Γ (one valley) and at Γ (one valley, 0.15 eV lower).", "The undoped crystal's own electrons and holes change the coefficient by 10 μV/K or more up to 10¹⁸ per cm³ at 600 K and up to 10¹⁹ at 900 K, and the second set's often at heavier doping and lower temperature too. Those values hang on the gap, and on giving electrons and holes the same relaxation time.", "The undoped values hang on the gap, and the coefficient above all on the assumption that electrons and holes have the same relaxation time. At 300, 600 and 900 K the two sets disagree even in its sign, so the bands alone don't settle it. At 300 and 600 K they hold only for a perfect crystal, since a real one's defects can outnumber so few carriers. At 300 K the coefficient can be tens of μV/K off, since the sums count no state over 18 kT from the Fermi level.", "A null Seebeck coefficient at one doping is where the Fermi level would lie over 0.5 eV beyond the gap, which wasn't calculated.", "The highest power factor is sought among the dopings of 10¹⁷ to 10²¹ per cm³ that give the coefficient the carriers' own sign, and leave the Fermi level within 0.5 eV of the gap. At 300 K its coefficient is under 100 μV/K in size, so the carriers' own conduction of heat would leave a poor thermoelectric."]}, "run_times": {"this_property": ["r²SCAN single point, 2 runs (5 atoms): 6 s (75 k-points) and 8 s (320 k-points) on 4 vCPUs (AMD EPYC).", "r²SCAN single point with band energies, 4 runs (5 atoms, 196 k-points): from 6 s (bands at 12 k-points) to 10 s (bands at 118 k-points) on 4 vCPUs (AMD EPYC), summing to 30 s.", "r²SCAN+SOC single point with band energies, 4 runs (5 atoms, 196 k-points): from 17 s (bands at 48 k-points) to 24 s (bands at 138 k-points) on 16 vCPUs (Intel Xeon), summing to 79 s.", "r²SCAN+SOC single point with band energies, 2 runs (5 atoms, 196 k-points, bands at 7 k-points): 19 to 22 s each on 4 vCPUs (Intel Xeon).", "Gaussian-process model of a hybrid's correction to the bands, 3 runs: 1 s each on 4 vCPUs (AMD EPYC), summing to 3 s.", "HSE06+SOC single point with band energies, 2 runs (5 atoms, 36 k-points, light settings): 60 s (bands at 18 k-points) and 1.7 min (bands at 22 k-points) on 16 vCPUs.", "BoltzTraP2, band interpolation and Boltzmann transport (5 atoms, 6 bands, 295 irreducible k-points): 17 s on 4 vCPUs (AMD EPYC).", "BoltzTraP2, band interpolation and search for valleys (5 atoms, 6 bands, 295 irreducible k-points): 15 s on 4 vCPUs (AMD EPYC).", "Together these used 73 vCPU-minutes."]}}